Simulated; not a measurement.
{"material": "amorphous SiO₂/largely crystalline HfO₂ with an oxide layer of 75% V and 25% Be", "family": "dipole layers between amorphous silica and largely crystalline hafnia", "design": {"dopant": "Be", "codopant": "V", "share": 75}, "added_cations_1e14_per_cm2": {"Be": 1.81, "V": 5.44}, "method": "Learned potentials made this structure. NEP89 quenched the two films, and PET-MAD relaxed them, and then, with every mass set to 25 u, melted the middle of the stack at 5000 K, held it at 3200 K for 4.5 ps, cooled it to 1400 K in 9 ps and then to 100 K, and relaxed it. r²SCAN at 500 eV (PAW, Γ point, dipole correction) then relaxed it for up to 12 steps, towards 0.12 eV/Å. Atoms tagged 0 stayed where the potentials put them, and those tagged 2 moved as one body. The undoped stacks' and crystalline oxides' values were calculated beforehand in the DFT code, with the same PAW files. A threshold shift is the vacuum step of a blank, which is the same stack with a layer of HfO₂, less this stack's.", "check_against_measurements": "This method missed its check: for six elements, differences between mean shifts were 0.32 V off, where 0.25 was allowed and predicting no change gives 0.44. That supports a large change's direction, and not its size. The other quantities are unchecked. No measured shift was compared for Be. No measured shift was compared for V.", "limits": "There is no silicon channel, gate metal or fixed charge, and the layer was put at the interface by hand. The potentials have no explicit long-range electrostatics. PET-MAD's energies favour large dipoles more than r²SCAN's do, so it probably exaggerates differences between layers. The slab's free faces can set its gap. The melt's height is fixed by an assumed volume for each oxide, which the added thickness mostly repeats.", "note": "This is one small glass. Its step scatters from glass to glass by 0.6 to 1.2 V, depending on the layer, so only the mean of many is a prediction. A state's shares are as the DFT code divides it among the atoms, and another division would give other shares.", "zero_of_the_shifts": "The blank only adds HfO₂ to HfO₂, which should shift nothing, yet its vacuum step lies 0.26 ± 0.05 V from that of the stack with no layer, for an unknown cause. So the zero of these shifts is unsure by about that much, and those from the blank were mostly more negative than the measured ones.", "threshold_shift_of_all_cells_V": {"mean": 0.0, "standard_error": 0.072, "cells": 127, "mean_from_the_stack_with_no_layer": 0.265}, "r2SCAN": {"vacuum_step_hafnia_less_silica_eV": -2.173, "slab_gap_eV": 2.089, "highest_filled_state_shares": {"Si": 0.03, "O": 0.96, "Hf": 0.0, "Be": 0.0, "V": 0.0}, "lowest_empty_state_shares": {"Si": 0.0, "O": 0.23, "Hf": 0.03, "Be": 0.0, "V": 0.74}, "threshold_shift_V": 0.755, "largest_force_left_eV_per_angstrom": 0.04, "dopants": {"Be": {"effective_coordination_number": 3.37, "oxygen_bond_angstrom": 1.575, "share_of_its_oxygens_on_Si": 0.29, "share_of_its_oxygens_on_Hf": 0.43}, "V": {"effective_coordination_number": 3.77, "oxygen_bond_angstrom": 1.716, "share_of_its_oxygens_on_Si": 0.13, "share_of_its_oxygens_on_Hf": 0.61}}, "Si_O_Si_bridges": 44, "oxygens_on_one_Si": 8, "O_O_bonds": 0}, "structure_from_the_learned_potentials": {"cell_angstrom": [10.5, 10.5, 30.0], "elements": "Si O O Si Si Si Si O O Si Si O Si O O O O O O Si O O Si O O O O Si O Si O Si O O O O O O Si O O O Si O Si O Si Si O Si O Si Si O O Si O O O O O O O Si O Si O O O O O O O O O Hf Hf Hf O O O Hf O Hf O Hf O Hf Hf Hf O O O Hf O O Hf Hf O O Hf Hf O O O Hf O O Hf O O Hf O O O O O Hf Hf O O Hf O O Hf O O Hf Hf O O O O O O O O O O O Hf O O O O O O Be O O V V O V O O Be O O V O O V V O O O O O", "tags": "0001100000110101011101100110010111110111010011111000110111100100101010101212122222122221221121121121212111221112112121221122122221112112112111221111111111111111111111111", "positions_angstrom": [[0.76, 0.581, 6.188], [4.452, 4.374, 8.354], [8.65, 3.185, 7.077], [4.453, 5.443, 11.658], [9.699, 5.166, 10.727], [4.683, 7.5, 6.887], [5.706, 1.906, 6.28], [0.191, 9.733, 6.894], [2.17, 0.05, 5.535], [8.631, 1.666, 6.488], [6.983, 6.64, 10.972], [6.918, 6.682, 9.375], [9.533, 9.768, 8.037], [1.422, 2.998, 13.331], [4.379, 6.017, 6.274], [0.36, 6.271, 10.602], [1.183, 1.844, 7.113], [1.723, 0.291, 11.201], [10.065, 4.158, 11.944], [8.2, 0.313, 12.587], [5.341, 3.475, 6.015], [5.689, 9.995, 9.476], [2.499, 1.957, 13.954], [3.704, 10.429, 7.79], [3.813, 7.754, 8.243], [3.898, 1.325, 10.05], [8.476, 6.105, 11.271], [9.352, 4.511, 7.68], [2.787, 3.875, 6.377], [1.456, 6.927, 14.06], [4.206, 8.718, 5.897], [0.215, 4.049, 13.436], [10.271, 10.092, 9.44], [7.22, 9.829, 15.967], [9.674, 3.443, 14.526], [4.334, 9.842, 11.666], [7.197, 1.58, 5.737], [4.117, 6.811, 10.801], [3.19, 4.384, 9.365], [3.488, 1.607, 12.702], [8.646, 0.603, 7.73], [3.989, 5.276, 13.141], [1.56, 3.396, 7.324], [2.054, 3.38, 8.869], [3.15, 7.176, 9.557], [4.497, 10.302, 18.742], [1.028, 7.584, 11.229], [3.318, 0.627, 11.424], [2.017, 8.183, 10.089], [7.62, 7.162, 8.036], [9.89, 1.242, 5.494], [4.726, 0.668, 8.82], [5.846, 9.608, 11.06], [1.833, 0.511, 14.339], [8.622, 8.436, 8.033], [0.197, 10.253, 10.99], [6.905, 0.193, 11.643], [3.756, 4.21, 10.848], [6.072, 5.479, 11.61], [9.582, 4.357, 9.277], [0.354, 4.46, 7.045], [0.012, 8.764, 11.613], [4.675, 0.869, 5.56], [4.265, 4.461, 6.729], [9.578, 0.633, 11.784], [3.661, 10.243, 6.165], [2.453, 5.798, 9.12], [8.454, 5.859, 7.452], [1.888, 7.207, 12.533], [5.608, 1.663, 7.897], [7.896, 1.468, 13.675], [6.298, 7.531, 7.149], [2.832, 6.788, 14.949], [6.523, 1.584, 24.503], [4.868, 1.552, 20.703], [5.085, 1.583, 22.978], [0.891, 9.883, 15.609], [10.34, 5.078, 22.973], [6.197, 10.332, 22.691], [8.968, 5.077, 24.442], [3.671, 6.838, 22.498], [10.335, 1.582, 22.975], [2.229, 4.852, 20.419], [5.082, 8.584, 22.983], [3.669, 10.336, 22.495], [7.67, 10.331, 24.075], [8.929, 3.323, 22.49], [0.759, 4.876, 18.862], [7.673, 6.83, 24.076], [7.674, 3.328, 24.073], [3.77, 7.388, 18.91], [6.999, 9.852, 19.48], [3.712, 8.588, 24.455], [5.834, 8.152, 18.973], [7.873, 2.438, 16.236], [8.923, 6.833, 22.491], [3.438, 3.76, 16.923], [3.354, 10.171, 20.489], [1.271, 8.583, 24.503], [10.108, 4.853, 20.68], [2.42, 6.833, 24.08], [3.485, 3.297, 20.261], [6.206, 3.331, 22.682], [10.101, 1.571, 20.818], [5.608, 6.083, 17.961], [8.888, 3.339, 20.338], [0.957, 3.33, 22.682], [6.529, 5.079, 24.503], [3.734, 6.898, 16.889], [4.416, 5.199, 15.89], [2.09, 8.613, 20.901], [2.422, 3.33, 24.077], [8.38, 7.309, 15.502], [4.841, 8.694, 20.824], [0.949, 6.832, 22.689], [7.318, 4.191, 19.424], [0.947, 10.334, 22.689], [2.885, 6.793, 20.566], [2.418, 10.334, 24.079], [8.964, 8.583, 24.446], [2.326, 5.395, 17.409], [8.765, 10.422, 20.401], [3.713, 1.583, 24.452], [3.678, 3.329, 22.494], [0.904, 1.493, 19.054], [6.198, 6.834, 22.692], [1.276, 5.08, 24.503], [10.334, 8.583, 22.975], [5.089, 5.08, 22.979], [9.773, 5.787, 17.646], [7.529, 1.629, 20.373], [9.856, 8.754, 20.792], [8.92, 10.333, 22.489], [7.889, 7.752, 18.15], [2.092, 3.122, 18.482], [6.524, 8.582, 24.506], [9.951, 0.015, 18.81], [10.085, 3.09, 18.725], [1.271, 1.586, 24.504], [10.401, 8.428, 17.275], [0.596, 8.696, 19.262], [6.601, 6.642, 20.133], [3.717, 5.082, 24.448], [8.963, 1.577, 24.448], [8.353, 9.407, 13.428], [6.174, 1.702, 18.076], [2.083, 0.846, 16.982], [3.84, 5.643, 14.521], [2.572, 8.818, 16.662], [5.185, 8.386, 17.015], [5.987, 5.246, 19.413], [7.492, 8.7, 14.782], [1.965, 10.116, 18.982], [8.843, 1.982, 15.085], [4.585, 3.717, 18.606], [5.875, 8.439, 14.488], [5.597, 9.42, 15.887], [0.636, 8.198, 14.617], [6.526, 8.157, 11.401], [6.116, 0.987, 19.46], [1.144, 6.815, 19.371], [0.667, 5.5, 14.047], [9.089, 7.257, 17.126], [3.402, 10.262, 17.213], [4.508, 0.121, 16.021], [3.135, 2.712, 15.259], [9.855, 0.634, 15.624], [4.769, 5.011, 20.798], [2.324, 1.571, 20.512]]}, "structure_after_r2SCAN": {"cell_angstrom": [10.5, 10.5, 30.0], "elements": "Si O O Si Si Si Si O O Si Si O Si O O O O O O Si O O Si O O O O Si O Si O Si O O O O O O Si O O O Si O Si O Si Si O Si O Si Si O O Si O O O O O O O Si O Si O O O O O O O O O Hf Hf Hf O O O Hf O Hf O Hf O Hf Hf Hf O O O Hf O O Hf Hf O O Hf Hf O O O Hf O O Hf O O Hf O O O O O Hf Hf O O Hf O O Hf O O Hf Hf O O O O O O O O O O O Hf O O O O O O Be O O V V O V O O Be O O V O O V V O O O O O", "tags": "0001100000110101011101100110010111110111010011111000110111100100101010101212122222122221221121121121212111221112112121221122122221112112112111221111111111111111111111111", "positions_angstrom": [[0.76, 0.581, 6.188], [4.452, 4.374, 8.354], [8.65, 3.185, 7.077], [4.442, 5.462, 11.686], [9.65, 5.143, 10.737], [4.683, 7.5, 6.887], [5.706, 1.906, 6.28], [0.191, 9.733, 6.894], [2.17, 0.05, 5.535], [8.631, 1.666, 6.488], [6.962, 6.666, 10.954], [6.883, 6.691, 9.362], [9.533, 9.768, 8.037], [1.333, 3.077, 13.218], [4.379, 6.017, 6.274], [0.407, 6.15, 10.724], [1.183, 1.844, 7.113], [1.688, 0.24, 11.197], [9.826, 4.103, 11.976], [8.199, 0.237, 12.671], [5.341, 3.475, 6.015], [5.708, 10.035, 9.511], [2.327, 1.973, 13.871], [3.704, 10.429, 7.79], [3.813, 7.754, 8.243], [3.867, 1.314, 10.045], [8.476, 6.171, 11.218], [9.352, 4.511, 7.68], [2.787, 3.875, 6.377], [1.294, 6.94, 14.058], [4.206, 8.718, 5.897], [0.068, 4.051, 13.421], [10.239, 10.102, 9.448], [7.163, 9.558, 16.012], [9.681, 3.394, 14.621], [4.311, 9.848, 11.678], [7.197, 1.58, 5.737], [4.083, 6.824, 10.824], [3.192, 4.383, 9.366], [3.384, 1.592, 12.695], [8.646, 0.603, 7.73], [4.009, 5.296, 13.184], [1.56, 3.396, 7.324], [2.054, 3.38, 8.869], [3.139, 7.168, 9.55], [4.18, 10.157, 18.786], [1.012, 7.541, 11.24], [3.276, 0.609, 11.408], [1.976, 8.144, 10.084], [7.62, 7.162, 8.036], [9.89, 1.242, 5.494], [4.726, 0.668, 8.82], [5.832, 9.632, 11.09], [1.593, 0.547, 14.238], [8.622, 8.436, 8.033], [0.161, 10.206, 10.995], [6.878, 0.191, 11.754], [3.752, 4.232, 10.86], [6.064, 5.508, 11.616], [9.582, 4.357, 9.277], [0.354, 4.46, 7.045], [-0.049, 8.699, 11.568], [4.675, 0.869, 5.56], [4.265, 4.461, 6.729], [9.561, 0.562, 11.849], [3.661, 10.243, 6.165], [2.449, 5.792, 9.111], [8.454, 5.859, 7.452], [1.853, 7.274, 12.587], [5.608, 1.663, 7.897], [7.976, 1.34, 13.837], [6.298, 7.531, 7.149], [2.619, 6.648, 14.979], [6.035, 1.503, 24.57], [4.422, 1.444, 20.732], [4.597, 1.502, 23.045], [0.872, 9.916, 15.622], [9.852, 4.997, 23.04], [5.709, 10.251, 22.758], [8.48, 4.996, 24.509], [3.183, 6.757, 22.565], [9.847, 1.501, 23.042], [1.814, 4.778, 20.465], [4.594, 8.503, 23.05], [3.181, 10.255, 22.562], [7.182, 10.25, 24.142], [8.441, 3.242, 22.557], [0.368, 4.802, 18.917], [7.185, 6.749, 24.143], [7.185, 3.246, 24.14], [3.404, 7.3, 18.942], [6.582, 9.749, 19.577], [3.224, 8.507, 24.522], [5.462, 8.049, 19.044], [7.814, 2.443, 16.332], [8.435, 6.752, 22.558], [3.06, 3.601, 16.983], [2.921, 10.118, 20.498], [0.783, 8.502, 24.57], [9.668, 4.793, 20.764], [1.932, 6.752, 24.147], [3.042, 3.211, 20.33], [5.718, 3.25, 22.749], [9.634, 1.503, 20.911], [5.235, 5.979, 18.005], [8.45, 3.295, 20.414], [0.468, 3.249, 22.75], [6.04, 4.998, 24.57], [3.395, 6.743, 16.934], [4.09, 5.028, 15.986], [1.675, 8.565, 20.905], [1.934, 3.249, 24.144], [8.243, 7.08, 15.503], [4.376, 8.599, 20.893], [0.461, 6.751, 22.756], [6.872, 4.111, 19.503], [0.459, 10.252, 22.756], [2.488, 6.738, 20.594], [1.93, 10.253, 24.146], [8.476, 8.502, 24.513], [1.97, 5.269, 17.47], [8.319, 10.317, 20.479], [3.225, 1.502, 24.519], [3.19, 3.248, 22.561], [0.418, 1.428, 19.236], [5.71, 6.752, 22.759], [0.788, 4.999, 24.57], [9.846, 8.502, 23.042], [4.601, 4.999, 23.046], [9.39, 5.667, 17.736], [7.092, 1.55, 20.429], [9.43, 8.67, 20.858], [8.431, 10.252, 22.556], [7.486, 7.621, 18.183], [1.673, 2.967, 18.534], [6.036, 8.501, 24.573], [9.492, -0.058, 18.91], [9.656, 3.04, 18.829], [0.783, 1.505, 24.571], [10.047, 8.284, 17.372], [0.189, 8.65, 19.324], [6.143, 6.55, 20.228], [3.229, 5.0, 24.515], [8.475, 1.496, 24.515], [8.325, 9.304, 13.476], [5.774, 1.602, 18.113], [2.275, 0.7, 16.868], [3.654, 5.506, 14.563], [2.391, 8.712, 16.624], [4.884, 8.296, 17.036], [5.539, 5.152, 19.47], [7.441, 8.503, 14.766], [1.497, 10.143, 18.988], [8.842, 1.958, 15.246], [4.174, 3.632, 18.694], [5.824, 8.218, 14.486], [5.542, 9.147, 15.851], [0.511, 8.219, 14.66], [6.509, 8.176, 11.402], [5.71, 0.903, 19.513], [0.76, 6.748, 19.42], [0.448, 5.549, 13.957], [8.745, 7.141, 17.194], [3.489, 10.058, 17.061], [4.563, -0.078, 15.839], [2.884, 2.669, 15.231], [9.875, 0.693, 15.956], [4.325, 4.922, 20.868], [1.871, 1.502, 20.658]]}, "run_times": ["melt and quench of 2 cells with the learned potential PET-MAD, 64 runs (169 atoms): 3,076 to 5,686 s each on 4 vCPUs (AMD EPYC, Intel Xeon).", "r²SCAN relaxation, 127 runs (169 atoms): 107 to 1,197 s each on 16 vCPUs (AMD EPYC, Intel Xeon).", "HSE06 single point, 4 runs (169 atoms): 589 to 665 s each on 16 vCPUs (AMD EPYC)."]}